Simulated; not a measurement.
{"formula": "BiSnSbO6", "space_group": "P-31c", "property": "spin–orbit splittings at the band edges", "method": {"name": "r²SCAN with spin–orbit coupling", "program": "dft", "known_error": "In our tests on 11 semiconductors with no atom heavier than tellurium, r²SCAN's split-off energies were typically 5% under the measured ones (in Carrier and Wei, arXiv:cond-mat/0403409), while its gaps are usually too narrow, and its spin splittings have had only one test against measurement (Sakano et al., arXiv:1205.3005)."}, "notes": ["The bands, and so the gap, were made self-consistent with spin–orbit coupling, with no atom moved.", "The crystal has an inversion, which with time reversal keeps every level twofold, so no band's spins are split.", "Coordinates of k are in the reciprocal axes of the conventional cell.", "The remaining notes are on the crystal's structure and ground state.", "With spin–orbit coupling a gap in r²SCAN is usually too narrow, so it needn't be nearer the real one than the gap without."], "values": {"r²SCAN_gap_without_the_coupling_eV": 2.77, "r²SCAN_gap_with_the_coupling_eV": 2.39, "valence_top_at": "near k = (0.33, 0.33, 0.33)", "conduction_bottom_at": "Γ", "valence_spin_splitting_meV": 0, "valence_spin_splitting_coefficient_α_eV_Å": 0, "conduction_spin_splitting_meV": 0, "conduction_spin_splitting_coefficient_α_eV_Å": 0}, "measured": ["Measured on BiSnSbO6 (cubic pyrochlore, Fd-3m): band gap 2.83 eV (powder, UV-vis diffuse reflectance)."], "structure": {"cell": {"a": 5.359, "c": 9.925}, "sites": [["Bi", "2b", 0, 0, 0], ["Sn", "2c", "1/3", "2/3", 0.25], ["Sb", "2d", "2/3", "1/3", 0.25], ["O", "12i", 0.0104, 0.3699, 0.6395]], "relaxed_in": "r²SCAN", "starting_structure": "a calculated one from the Alexandria database"}, "ground_state": {"method": "r²SCAN", "program": "dft", "energy_above_hull_meV_per_atom": 29, "magnetic_order": "none"}, "notes_on_the_results": {"notes": ["Without the coupling, neither edge is a threefold level that lies clear of the other bands, so no split-off energy is given.", "The remaining notes are on the crystal's structure and ground state.", "Without spin–orbit coupling, a wide gap in r²SCAN of an oxide of Bi is typically within about 10% of the measured edge of absorption."]}, "run_times": {"this_property": ["r²SCAN+SOC single point with band energies (18 atoms, 48 k-points, with a search for the band edges over many further k-points): 17 s on 16 vCPUs (AMD EPYC)."]}}